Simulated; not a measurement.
{"formula": "RbCdGeAs2", "space_group": "P-1", "property": "electric field gradients and quadrupole couplings", "method": {"name": "r²SCAN+rVV10", "program": "dft", "known_error": "In our tests on 74 crystals, 83 quadrupole couplings of various elements lay typically 10% from the measured ones, and within 25% four times in five, though small ones can be far off."}, "notes": ["The gradients are for atoms at rest. Vzz is the tensor's principal value of largest size. A coupling is the size of eQVzz/h, for the isotope's tabulated quadrupole moment Q (Stone, IAEA, INDC(NDS)-0833, 2021). A site's number counts its element's sites in the structure's order."], "caution": "Some of these results are doubtful; see the notes after them.", "values": {"sites": {"Rb1": {"Vzz_1e21_V_per_m2": 2.52, "asymmetry": 0.35, "isotope": "87Rb", "quadrupole_coupling_size_MHz": 8.14, "highest_NQR_line_MHz": 4.15}, "Rb2": {"Vzz_1e21_V_per_m2": 2.29, "asymmetry": 1.0, "isotope": "87Rb", "quadrupole_coupling_size_MHz": 7.38, "highest_NQR_line_MHz": 4.26}, "Cd1": {"Vzz_1e21_V_per_m2": 19.5, "asymmetry": 0.12}, "Cd2": {"Vzz_1e21_V_per_m2": -7.43, "asymmetry": 0.86}, "Ge1": {"Vzz_1e21_V_per_m2": -4.62, "asymmetry": 0.44, "isotope": "73Ge", "quadrupole_coupling_size_MHz": 21.9, "highest_NQR_line_MHz": 3.59}, "Ge2": {"Vzz_1e21_V_per_m2": -3.72, "asymmetry": 0.7, "isotope": "73Ge", "quadrupole_coupling_size_MHz": 17.6, "highest_NQR_line_MHz": 2.82}, "As1": {"Vzz_1e21_V_per_m2": -14.5, "asymmetry": 0.64, "Vzz_axis": "at 86° to its shortest bond (to Ge)", "isotope": "75As", "quadrupole_coupling_size_MHz": 109, "highest_NQR_line_MHz": 58.3}, "As2": {"Vzz_1e21_V_per_m2": 15.0, "asymmetry": 0.17, "Vzz_axis": "at 16° to its shortest bond (to Ge)", "isotope": "75As", "quadrupole_coupling_size_MHz": 113, "highest_NQR_line_MHz": 56.6}, "As3": {"Vzz_1e21_V_per_m2": -15.5, "asymmetry": 0.93, "Vzz_axis": "at 85° to its shortest bond (to Ge)", "isotope": "75As", "quadrupole_coupling_size_MHz": 116, "highest_NQR_line_MHz": 66.1}, "As4": {"Vzz_1e21_V_per_m2": 10.1, "asymmetry": 0.67, "Vzz_axis": "at 22° to its shortest bond (to Ge)", "isotope": "75As", "quadrupole_coupling_size_MHz": 75.6, "highest_NQR_line_MHz": 40.6}}}, "structure": {"cell": {"a": 8.245, "b": 8.446, "c": 8.75, "alpha": 71.27, "beta": 75.53, "gamma": 73.67}, "sites": [["Rb", "2i", 0.0472, 0.2281, 0.1783], ["Rb", "2i", 0.0604, 0.1947, 0.6876], ["Cd", "2i", 0.4726, 0.8259, 0.6686], ["Cd", "2i", 0.4947, 0.8984, 0.1863], ["Ge", "2i", 0.3455, 0.5513, 0.5254], ["Ge", "2i", 0.4562, 0.5858, 0.0989], ["As", "2i", 0.2608, 0.445, 0.3308], ["As", "2i", 0.2677, 0.8674, 0.4637], ["As", "2i", 0.2795, 0.4088, 0.8172], ["As", "2i", 0.3008, 0.8715, 0.966]], "relaxed_in": "r²SCAN+rVV10", "starting_structure": "a measured one from the Crystallography Open Database"}, "ground_state": {"method": "r²SCAN+rVV10", "program": "dft", "energy_above_hull_meV_per_atom": 0, "magnetic_order": "none"}, "notes_on_the_results": {"notes": ["By Löwdin's projections, As1's p orbital along the axis of Vzz holds 1.56 electrons, and the two across it 1.18 each on average; As2's p orbital along the axis of Vzz holds 1.18 electrons, and the two across it 1.54 each on average; As3's p orbital along the axis of Vzz holds 1.60 electrons, and the two across it 1.19 each on average. These counts move charge from anions to cations, so they compare only between sites with like neighbours, and to about 0.03 electron. In our tests such counts followed large changes of a gradient, but not always those of about 10%.", "Where the asymmetry is near 1, Vzz's sign and axis say little.", "The remaining notes are on the crystal's structure and ground state.", "At its size, the gap in r²SCAN+rVV10 is typically 20 to 40% too narrow, by our tests, and can be under half the real one."]}, "run_times": {"this_property": ["r²SCAN+rVV10 single point with electric field gradients (20 atoms, 80 k-points): 24 s on 16 vCPUs (AMD EPYC).", "r²SCAN+rVV10 single point (20 atoms, 80 k-points): 41 s on 16 vCPUs (AMD EPYC).", "Together these used 17 vCPU-minutes."]}}